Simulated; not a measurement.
{"property": "formation energy and charge levels of a defect in a 2D semiconductor or insulator", "host": "monolayer PtSe₂ (1T)", "formula": "PtSe2", "defect": "Ni on a site of Se", "symbol": "Ni_Se", "series": ["Atoms on a site of Se, in monolayer PtSe₂, with what is put in changing", "Monolayers with Ni on the site of an anion, with the host changing"], "method": "Plane-wave PAW DFT in our DFT code, on a free-standing monolayer that repeats only in its plane, with no symmetry and no vibrations. r²SCAN+rVV10 made 60 rough relaxations in a cell of 36 sites at one k-point, from different sites, remade bonds, random moves and net spins, and from the lowest neutral shapes among 120 relaxations in the learned potential PET-MAD and in another. r²SCAN+rVV10 relaxed the lowest few at each charge in the main cell of 75 sites at Γ, and HSE06, which has no dispersion here, relaxed the lowest few of those, and each charge's shape at the next. r²SCAN+rVV10 also tried HSE06's lowest. rev-vdW-DF2 relaxed only r²SCAN+rVV10's lowest, or failing that HSE06's. Each of these three functionals has its own lattice, which is held. Forces were brought under 0.025 eV/Å. The charges from −2 to +2 were tried. The screened hybrid is a single point on HSE06's structure. It is r²SCAN with a share of exact exchange that follows the sheet's calculated screening, from 6% at short range to 100% at long range. Spin–orbit coupling is only in the values that name it, which are single points with any moment along the normal. Each listed charge's lowest state in the main cell was tested by our DFT code's search for lower electronic states. A charged cell is corrected to a lone defect by our own form of the dielectric-slab correction (after Komsa and others, Phys. Rev. X 4, 031044), with r²SCAN+rVV10's static polarisabilities and the far atoms' potentials.", "lab_check_and_known_error": "This kind missed its lab check for levels, sites and ionisation energies, and passed it for the type of doping. The levels were measured by tunnelling in Mo and W dichalcogenides on substrates, while these sheets are free, and are themselves uncertain by 0.1 to 0.35 eV. With spin–orbit shifts added, HSE06's one-electron levels missed 21 measured depths by 0.30 eV on average (14% of the gap, against a mark of 10%), mostly by being shallower, and ordered 87% of clearly different pairs rightly. Its charge transition levels missed 12 by 0.29 eV (15%), the screened hybrid's by 0.27 (14%), and both ordered only 55% rightly. HSE06 had the measured type of doping in 24 of 26 cases, and the site, shape or spin in 10 of 14, some of them measured on thicker crystals, and two hosts' ionisation energies missed by 3% on average. Before doubtful measurements were set aside those were 25 of 29, 10 of 15 and, for three hosts, 6%. No formation energy was checked against a measurement. In r²SCAN+rVV10, and mostly in Mo and W dichalcogenides, a cell about twice as large moved formation energies and levels by 0.02 eV on average (under 1% of the mean energy or gap), though a shallow carrier's can move by 0.2. In that functional VASP repeated 49 formation energies to 0.02 eV on average (0.7% of their mean size), and 99 levels to under 0.01 eV (0.3% of the gap). In 59 cases from across this kind, a search with three times the starts found an HSE06 state that was over 0.1 eV lower (4% of a typical gap) at 10 of 195 charges, by up to 0.85 eV, though at none in a Mo or W dichalcogenide.", "definitions": "A defect counts as named while its guests stay near their sites and no other atom leaves its own by most of a bond. Other defects of the same atoms, such as swaps, weren't searched in full. Charge transition levels are thermodynamic, between the lowest shapes and spins found at each charge, and include the weakly screened energy of charging a sheet in vacuum. Of the band gaps, only the screened hybrid's and G₀W₀'s have that energy too, so a level just beyond another method's edge (a negative depth) can be inside a free sheet's gap. The screened hybrid's depths can be a few tenths of an eV too large, as its gap is mostly wider than G₀W₀'s and lacks spin–orbit coupling. A substrate or a dielectric would narrow the gap, and make donors and acceptors shallower. A carrier spreads over the cell if its mean weight on the outer half of the atoms is over 60% of that on all. A charge that is only such a carrier isn't counted, and a method that doesn't hold a charge has no value for its levels. A defect that is positive at mid-gap acts as a donor, and one that is negative as an acceptor, while a neutral one may still be a deep trap. There two charges are given where a level lies within 0.1 eV, and a neutral defect's spread carrier counts as given up. The screening length is 2π times the in-plane polarisability. One-electron levels are Kohn–Sham eigenvalues above that method's valence band, aligned by the far atoms with no charge correction. They're among the ten bands on either side of the last filled one, less those that spread over the cell. Without spin or spin–orbit coupling each holds two electrons. HSE06's solid reservoirs have r²SCAN+rVV10's cells, which are scaled to its own minimum unless they hold layers, chains or molecules. In a limit that is rich in one of the host's elements, the monolayer sets the other's, and no further compound is considered. A method in which the monolayer is unstable against its elements has no such limits. Heights count from the bent sheet, and nearest atoms are in Å from the defect's middle, with z along the normal. Moments are Hirshfeld's. A small v is a vacancy.", "notes": ["HSE06 suits metals poorly, so its formation energies that rest on metallic Pt are less sure, though the levels don't rest on that. In HSE06, r²SCAN+rVV10 and rev-vdW-DF2 that metal has a cohesion of about 4.9, 6.1 and 5.9 eV an atom.", "The functionals differ over magnetic metals, and HSE06 suits them least, so formation energies from metallic Ni are less sure, though the levels don't rest on that. In HSE06, r²SCAN+rVV10 and rev-vdW-DF2 that metal has 0.9, 0.7 and 0.6 μB, and a cohesion of 3.4, 4.8 and 4.9 eV an atom.", "Ni_Se(+1) has its Ni 0.16 Å from the site in r²SCAN+rVV10, from which rev-vdW-DF2 starts, against HSE06's 0.02.", "Ni_Se(0) has opposed moments in HSE06, which favours them, so it may be a broken-symmetry stand-in for the true spin state. Its largest moment is 1.2 μB there, and 0.0 in r²SCAN+rVV10, where a search found a state only 4 meV lower, probably with moments.", "Ni_Se(-2) fits the model of its charge poorly, so its correction is less sure.", "At the charge +2, HSE06 didn't hold a further hole at the defect."], "host_values": {"lattice_constants_Å": {"HSE06": [3.692], "r²SCAN+rVV10": [3.684], "rev-vdW-DF2": [3.719]}, "bonds_in_HSE06_Å": {"Pt–Se": [2.5]}, "band_gap_eV": {"HSE06": 1.98, "screened hybrid": 2.47, "r²SCAN+rVV10": 1.57, "rev-vdW-DF2": 1.3, "r²SCAN+rVV10 with spin–orbit coupling": 1.4, "G₀W₀ from r²SCAN, on HSE06's structure": 2.35}, "valence_band_from_the_vacuum_eV": {"HSE06": -6.13, "screened hybrid": -6.44, "r²SCAN+rVV10": -5.95, "rev-vdW-DF2": -5.86, "r²SCAN+rVV10 with spin–orbit coupling": -5.75}, "static_screening_length_in_r²SCAN+rVV10_Å": 45.9, "formation_energy_eV_per_formula_unit": {"HSE06": -1.55, "r²SCAN+rVV10": -1.06, "rev-vdW-DF2": -0.88}}, "formation_energy_when_neutral_eV": {"caution": "Some of these results are doubtful; see the notes after them.", "from fcc Ni and solid Se (P3_121)": {"HSE06": 1.81, "r²SCAN+rVV10": 2.21, "rev-vdW-DF2": 1.95}, "on the two limits": "They are lower bounds, since a guest's own compounds with the host's elements may form first, which can raise them by several eV.", "Pt-rich, with Ni from fcc Ni": {"HSE06": 1.04, "r²SCAN+rVV10": 1.68, "rev-vdW-DF2": 1.51}, "Se-rich, with Ni from fcc Ni": {"HSE06": 1.81, "r²SCAN+rVV10": 2.21, "rev-vdW-DF2": 1.95}, "notes_on_the_results": {"caution": ["The defect overlaps its images, so this value depends on the cell's size. In r²SCAN+rVV10 it moves by +0.19 eV from Γ to the zone's boundary."]}}, "charge_with_the_Fermi_level_at_mid_gap": {"HSE06": "0", "screened hybrid": "0", "r²SCAN+rVV10": "0", "rev-vdW-DF2": "0"}, "charges_stable_within_the_gap": {"HSE06": [1, 0, -1], "screened hybrid": [1, 0, -1]}, "charge_transition_levels": [{"transition": "(+1/0)", "from_the_vacuum_eV": {"HSE06": -5.87, "screened hybrid": -6.08, "r²SCAN+rVV10": -6.08, "rev-vdW-DF2": -6.13, "r²SCAN+rVV10 with spin–orbit coupling": -6.07}, "above_the_valence_band_eV": {"HSE06": 0.26, "screened hybrid": 0.36, "r²SCAN+rVV10": -0.13, "rev-vdW-DF2": -0.26, "r²SCAN+rVV10 with spin–orbit coupling": -0.32}, "below_the_conduction_band_eV": {"HSE06": 1.71, "screened hybrid": 2.11, "r²SCAN+rVV10": 1.71, "rev-vdW-DF2": 1.57, "r²SCAN+rVV10 with spin–orbit coupling": 1.72}}, {"transition": "(0/-1)", "from_the_vacuum_eV": {"HSE06": -4.51, "screened hybrid": -4.46, "r²SCAN+rVV10": -4.36, "rev-vdW-DF2": -4.26, "r²SCAN+rVV10 with spin–orbit coupling": -4.36}, "above_the_valence_band_eV": {"HSE06": 1.62, "screened hybrid": 1.98, "r²SCAN+rVV10": 1.59, "rev-vdW-DF2": 1.6, "r²SCAN+rVV10 with spin–orbit coupling": 1.39}, "below_the_conduction_band_eV": {"HSE06": 0.36, "screened hybrid": 0.49, "r²SCAN+rVV10": -0.02, "rev-vdW-DF2": -0.3, "r²SCAN+rVV10 with spin–orbit coupling": 0.01}}, {"transition": "(-1/-2)", "from_the_vacuum_eV": {"HSE06": -3.88, "screened hybrid": -3.79, "r²SCAN+rVV10": -3.67, "rev-vdW-DF2": -3.58, "r²SCAN+rVV10 with spin–orbit coupling": -3.62}, "above_the_valence_band_eV": {"HSE06": 2.25, "screened hybrid": 2.65, "r²SCAN+rVV10": 2.28, "rev-vdW-DF2": 2.29, "r²SCAN+rVV10 with spin–orbit coupling": 2.13}, "below_the_conduction_band_eV": {"HSE06": -0.27, "screened hybrid": -0.18, "r²SCAN+rVV10": -0.71, "rev-vdW-DF2": -0.98, "r²SCAN+rVV10 with spin–orbit coupling": -0.74}}], "agreement_of_the_methods": "HSE06, r²SCAN+rVV10 and rev-vdW-DF2 agree on the sign of the formation energy from the elements, and span 0.40 eV, or 18% of the largest. HSE06, screened hybrid, r²SCAN+rVV10 and rev-vdW-DF2 agree on its charge at mid-gap. From the vacuum, the 4 functionals' (+1/0) levels span 0.26 eV, or 13% of HSE06's gap. From the vacuum, the 4 functionals' (0/-1) levels span 0.25 eV, or 13% of HSE06's gap. From the vacuum, the 4 functionals' (-1/-2) levels span 0.30 eV, or 15% of HSE06's gap.", "states": [{"charge": 1, "method": "HSE06", "net_spin_μB": 1, "structure": "One Ni lies on a site of Se, with 3 Pt at 2.50 Å.", "largest_moments_μB": ["Ni 1.10"], "Bader_charges_e": ["Ni +0.44"], "one_electron_levels_in_the_gap_eV": {"HSE06": ["1.38 (×2): up, empty, 54% on Se, 35% on Pt, 11% on Ni", "1.46 (×2): down, empty, 50% on Se, 34% on Pt, 15% on Ni"], "r²SCAN+rVV10 with spin–orbit coupling": ["0.12: empty", "0.75: empty", "0.87: empty", "0.94: empty", "1.04: empty"]}, "charge_correction_eV": 0.75, "nearest_atoms": ["Ni 0.00 0.00 1.29", "Pt 0.00 -2.10 -0.06", "Pt -1.82 1.05 -0.06", "Pt 1.82 1.05 -0.06", "Se 1.84 -1.06 -1.37", "Se -1.85 -1.06 -1.36", "Se 0.00 2.13 -1.36", "Se 1.82 -3.15 1.28", "Se 3.64 0.00 1.28", "Se -1.82 -3.14 1.28", "Se 1.81 3.16 1.28", "Se -1.81 3.16 1.28", "Se -3.64 0.00 1.29"]}, {"charge": 0, "method": "HSE06", "net_spin_μB": 0, "structure": "One Ni lies 0.08 Å inwards from a site of Se, with 3 Pt at 2.45 Å.", "largest_moments_μB": ["Ni 1.16", "Se -0.21", "Se -0.21", "Se -0.21", "Pt -0.09", "Pt -0.09", "Pt -0.09"], "Bader_charges_e": ["Ni +0.49"], "one_electron_levels_in_the_gap_eV": {"HSE06": ["0.07: up, filled, 75% on Se, 15% on Pt, 10% on Ni", "1.57 (×2): up, empty, 56% on Se, 35% on Pt, 9% on Ni"], "r²SCAN+rVV10 with spin–orbit coupling": ["1.24 (×2): empty", "1.37 (×2): empty"]}, "nearest_atoms": ["Ni 0.00 0.00 1.17", "Pt 0.00 -2.11 -0.08", "Pt -1.83 1.06 -0.08", "Pt 1.83 1.06 -0.07", "Se 1.84 -1.06 -1.35", "Se 0.00 2.12 -1.35", "Se -1.83 -1.06 -1.36", "Se -1.82 3.16 1.26", "Se 1.82 -3.16 1.26", "Se -1.82 -3.16 1.26", "Se 3.65 0.00 1.26", "Se 1.82 3.16 1.26", "Se -3.65 0.00 1.26"], "next_states_found": [{"higher_by_eV": {"HSE06": 0.45}, "net_spin_μB": 2, "structure": "One Ni lies on a site of Se, with 3 Pt at 2.48 Å."}]}, {"charge": -1, "method": "HSE06", "net_spin_μB": 1, "structure": "One Ni lies 0.13 Å inwards from a site of Se, with 3 Pt at 2.43 and 2.46 (×2) Å.", "largest_moments_μB": ["Ni 1.32", "Se -0.16", "Se -0.16", "Pt 0.10", "Se 0.06", "Pt -0.06", "Pt -0.05"], "Bader_charges_e": ["Ni +0.55"], "one_electron_levels_in_the_gap_eV": {"HSE06": ["0.12: up, filled, 76% on Se, 15% on Pt, 8% on Ni", "0.99: up, filled, 62% on Se, 30% on Pt, 8% on Ni", "1.52: up, empty, 56% on Se, 36% on Pt, 8% on Ni", "0.15: down, filled, 67% on Se, 18% on Ni, 15% on Pt", "0.43: down, filled, 66% on Se, 18% on Pt, 16% on Ni"], "r²SCAN+rVV10 with spin–orbit coupling": ["0.03: filled", "0.09: filled", "0.26: filled", "0.93: filled", "1.19: empty"]}, "charge_correction_eV": 0.71, "nearest_atoms": ["Ni 0.00 0.00 1.12", "Pt 0.00 -2.12 -0.07", "Pt -1.83 1.13 -0.06", "Pt 1.83 1.13 -0.06", "Se -1.81 -1.01 -1.32", "Se 1.82 -1.01 -1.32", "Se 0.00 2.18 -1.33", "Se 3.64 0.04 1.27", "Se -3.64 0.04 1.27", "Se -1.81 -3.17 1.23", "Se 1.82 -3.17 1.23", "Se 1.83 3.23 1.27", "Se -1.83 3.23 1.27"], "next_states_found": [{"higher_by_eV": {"HSE06": 0.29}, "net_spin_μB": 3, "structure": "One Ni lies 0.10 Å inwards from a site of Se, with 3 Pt at 2.45 and 2.48 (×2) Å."}]}, {"charge": -2, "method": "HSE06", "net_spin_μB": 2, "structure": "One Ni lies 0.16 Å inwards from a site of Se, with 3 Pt at 2.44 Å.", "largest_moments_μB": ["Ni 1.45", "Pt 0.10", "Pt 0.10", "Pt 0.10"], "Bader_charges_e": ["Ni +0.61"], "one_electron_levels_in_the_gap_eV": {"HSE06": ["0.15: up, filled, 78% on Se, 16% on Pt, 7% on Ni", "0.93 (×2): up, filled, 64% on Se, 30% on Pt, 6% on Ni", "0.23: down, filled, 76% on Se, 16% on Pt, 8% on Ni", "0.50 (×2): down, filled, 65% on Se, 19% on Pt, 16% on Ni"], "r²SCAN+rVV10 with spin–orbit coupling": ["0.09: filled", "0.20: filled", "0.33: filled", "0.41: filled", "0.88: filled", "1.03: filled"]}, "charge_correction_eV": 2.92, "nearest_atoms": ["Ni 0.00 0.00 1.09", "Pt 0.00 -2.15 -0.06", "Pt 1.87 1.08 -0.06", "Pt -1.87 1.08 -0.05", "Se 1.82 -1.05 -1.30", "Se -1.82 -1.05 -1.30", "Se 0.00 2.11 -1.30", "Se 1.82 -3.19 1.24", "Se -1.83 -3.19 1.24", "Se 3.68 0.02 1.24", "Se -3.68 0.02 1.24", "Se -1.86 3.18 1.24", "Se 1.85 3.18 1.24"]}], "run_times": ["r²SCAN+rVV10 single point in our DFT code (36 atoms): 16 s on 4 vCPUs (AMD EPYC).", "r²SCAN+rVV10 rough relaxations of the search, up to eight in turn, in our DFT code, 15 runs (36 atoms): 63 to 3,925 s each on 4 vCPUs (AMD EPYC, Intel Xeon).", "relaxations with a learned potential, and not DFT (36 atoms): 8 s on one shared H100.", "relaxations with the learned potential PET-MAD, and not DFT (36 atoms): 104 s on 16 vCPUs (AMD EPYC).", "r²SCAN+rVV10 single point in our DFT code, 6 runs (75 atoms): 33 to 212 s each on 16 vCPUs (AMD EPYC, Intel Xeon).", "r²SCAN+rVV10 relaxation in our DFT code, 10 runs (75 atoms): 86 to 564 s each on 16 vCPUs (AMD EPYC, Intel Xeon).", "HSE06 single point in our DFT code (75 atoms): 15 s on one H200.", "HSE06 relaxation in our DFT code, 15 runs (75 atoms): 11 to 43 s each on one H100.", "HSE06 search for a lower electronic state in our DFT code, 5 runs (75 atoms): 38 to 92 s each on one H100.", "r²SCAN+rVV10 search for a lower electronic state in our DFT code, 4 runs (75 atoms): 414 to 1,504 s each on 16 vCPUs (AMD EPYC, Intel Xeon).", "screened hybrid single point in our DFT code (75 atoms): 23 s on one H200.", "screened hybrid single point with a search for a lower electronic state in our DFT code, 4 runs (75 atoms): 108 to 121 s each on one H100.", "rev-vdW-DF2 single point in our DFT code (75 atoms): 21 s on 16 vCPUs (AMD EPYC).", "rev-vdW-DF2 relaxation with a search for a lower electronic state in our DFT code, 4 runs (75 atoms): 120 to 333 s each on 16 vCPUs (AMD EPYC, Intel Xeon).", "r²SCAN+rVV10 spin–orbit single point in our DFT code (75 atoms): 12 s on one H100.", "r²SCAN+rVV10 spin–orbit single point with a search for a lower electronic state in our DFT code, 4 runs (75 atoms): 21 to 44 s each on one H100."]}